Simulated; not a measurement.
{"formula": "C12H36Cl2MoP4", "space_group": "I-42m", "property": "Bader charges", "method": {"name": "r²SCAN+rVV10, with Bader's analysis of the density", "program": "our DFT code", "known_error": "In our tests on over 100 crystals, our DFT code's and VASP's mean charges of an element differed by 0.01 e in the median, and by about 0.3 e at most, in perchlorates, where our DFT code's match a calculation with all the electrons."}, "notes": ["A Bader charge is not an oxidation state: in a salt it's usually smaller, and in an alloy it also counts how the atoms share the space.", "Our own script averages the atoms' charges, and gives any maximum of the density on a bond between two like atoms of a non-metal or metalloid to those atoms.", "The remaining notes are on the crystal's structure and ground state.", "Without a U, the gap in r²SCAN+rVV10 of a compound with moments on an open d shell can be several times too narrow.", "r²SCAN+rVV10 can choose the wrong magnetic order, or give one to a crystal that really has none."], "caution": "The crystal's structure or ground state is in some doubt; see the notes after the results.", "structure": {"cell": {"a": 9.385, "c": 11.92}, "sites": [["Mo", "2a", 0, 0, 0], ["C", "8i", 0.2283, 0.2283, 0.4163], ["C", "16j", 0.1293, 0.3378, 0.1197], ["P", "8i", 0.1846, 0.1846, 0.0348], ["H", "8i", 0.1496, 0.1496, 0.4437], ["H", "16j", 0.056, 0.4047, 0.0725], ["H", "16j", 0.0738, 0.2981, 0.1938], ["H", "16j", 0.0988, 0.2786, 0.6454], ["H", "16j", 0.1758, 0.3083, 0.3646], ["Cl", "4e", 0, 0, 0.2081]], "relaxed_in": "r²SCAN+rVV10", "starting_structure": "a calculated one from the Materials Project"}, "values": {"mean_charges_e": {"Mo": 1.11, "C": -0.64, "P": 1.68, "H": 0.04, "Cl": -0.69}, "mean_basin_volumes_Å3": {"Mo": 15.8, "C": 12.3, "P": 11.4, "H": 6.6, "Cl": 33.5}}, "ground_state": {"method": "r²SCAN+rVV10", "program": "our DFT code", "energy_above_hull_meV_per_atom": 42, "magnetic_order": "ferromagnetic", "kind_of_order_is_decided_in_this_method": false}, "notes_on_the_results": {"notes": ["The basins leave out 2% of the cell, where the density is under 0.001 electrons per bohr³.", "The remaining notes are on the crystal's structure and ground state.", "The magnetic order is undecided, since the lowest states are too close to rank with confidence. The spins lie 8.9 Å or more apart and hardly couple, so they would be paramagnetic at all but the lowest temperatures.", "The gap depends on the order: in r²SCAN+rVV10 and on the same k-points, another state, with opposed spins and no net moment, has a gap that is 0.08 eV wider."]}, "run_times": {"this_property": ["Our DFT code, r²SCAN+rVV10 single point with Bader charges (55 atoms, 72 k-points, spin-polarised): 51 s on 16 vCPUs (AMD EPYC)."]}}